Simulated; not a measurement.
{"material": "amorphous Si₃N₄", "defect": "interstitial Mg", "method": "These results are calculated by density functional theory, in the hybrid HSE06 unless a key names another functional. The film is modelled by 6 periodic cells, with no surface, which were chosen from 32 for a low energy, a wide gap and few dangling bonds. First learned NEP potentials quenched them from the melt at about 20 K/ps and a chosen density, with springs against gas molecules, and the learned PET-MAD-S 1.6 annealed those. r²SCAN then aged each by keeping whichever of over 100 local disturbances lowered it, and r²SCAN+rVV10 relaxed it to zero stress. Plain r²SCAN then relaxed its atoms once more. Each site is a random hollow of a cell. The film only relaxes about the defect, and isn't melted or annealed with it, so an impurity that was there during growth may be bonded otherwise. The search can move the defect by a bond or more, and to another place at each charge. Our plane-wave PAW DFT code relaxed each charge at fixed volume and spin, first in r²SCAN (500 eV) from distorted starts and from the neighbouring charges' structures, and then in HSE06 (450 eV) from the best of those, at Γ. Spin–orbit coupling and zero-point motion are left out. Charged cells have Kumagai and Oba's correction, and vertical levels that of Gake et al., both in our own code, with the film's dielectric constants from perturbation theory in r²SCAN, at Γ in one to three of its cells. A carrier that is trapped away from the defect gets a point charge of its own, even in a neutral cell. Where such a neutral has one pair and no spin, the defect's point charge is shifted by the dipole of the ions' moves. With a distant carrier the correction is rough, and can be off by more than the error stated below.", "known_error": "In our tests, mostly on vacancies, H and main-group guests in oxides and nitrides, a site's thermodynamic level in HSE06 moved by 0.05 eV in VASP at the same structures (root mean square), by 0.2 in a cell four times as large, and by 0.2 with 60% more starts, which moved a mean of six sites by 0.1. Most hardly moved, and a few by 1 eV or more. Those starts moved HSE06's vertical levels by 0.4 eV, and formation energies in both HSE06 and r²SCAN by 0.2, apart from two sites in Si₃N₄. Where we compared them, HSE06's gaps of such cells lay from about 1.5 eV under measured ones (SiO₂ and AlN) to about 1 over (Nb₂O₅), so whether a level near an edge is in a real film's gap isn't settled.", "check_against_measurements": "We found no measured level of an identified defect in an amorphous nitride. In HSE06, eleven vertical levels in amorphous oxides were 0.9 eV from measured absorption, photoemission and detrapping energies (root mean square), which misses our bar of 0.6, though an absorption also has the attraction that these leave out. The error in a change was 1.2 eV, against 2.1 for predicting none. HSE06's thermodynamic levels in two silicate glasses failed against redox potentials in melts: under 80% of pairs were in order, and changes were worse than predicting none. A melt compensates each charge and these cells don't, and the errors follow the defect's charge, by about 1 eV for each unit.", "definitions": "A level is the Fermi level at which two relaxed charges are equal in energy, whatever barrier lies between them. A vertical level keeps the atoms of its first charge, and has no attraction between electron and hole. Each method's edges are its own highest filled and lowest empty levels of the same cell with nothing added. They can be tail states, and they and the film's own traps can lie on the miscoordinated atoms that a fast quench leaves. U is the level at which a charge gains an electron less that at which it loses one. It is given only at sites where every carrier is on or beside the defect, and the spin on the Mg changes in both steps with no bond between anions made or broken, so its mean needn't be the difference of the mean levels. A carrier counts as spread if under about half of it lies in a sphere of 15 atoms' volume. So small a cell can't hold a shallow, hydrogen-like state. A state with no unpaired electron is spin-restricted. Each method has its own state of each charge, which is the lowest that it found before any correction, except that one with a spread carrier has to be 0.7 eV lower to count, and one with a carrier trapped elsewhere 0.5 eV. Charges that weren't tried can be lower, as the film itself can trap further carriers. A bond is any contact within 0.45 Å of the covalent radii's sum that no third atom bridges at over 80°. But two cations, or two anions, that have two N or O neighbours in common count as bonded only if they share a filled orbital near the gap. Formation energies have the Fermi level at the method's own valence edge, and exchange atoms with hcp Mg. They leave out what the glass itself gained, where undoing the defect shows a gain. If the Mg held all the change, its formal valence would be the charge. An atom's spin or share is that in its Voronoi cell. Where a state lists contacts between the film's cations, two that have an N or O neighbour in common appear only if they share a filled orbital near the gap. A real bond can be missing from that list.", "charges_tried": ["+2", "+1", "0"], "site": "2 of 6", "place_angstrom": [3.17, 7.73, 2.22], "the_host_cells_atoms_by_number_of_bonds_in_r2scan": {"N": {"2": 1, "3": 60, "4": 3}, "Si": {"4": 46, "5": 2}}, "structure_before_relaxing_made_from_the_r2scan_host": {"lattice_angstrom": [[10.619, -0.158, -0.106], [-0.158, 10.69, -0.141], [-0.106, -0.141, 10.479]], "positions_angstrom": {"N1": [0.55, 4.46, 7.62], "N2": [4.6, 6.64, 1.6], "N3": [0.06, 0.04, 9.48], "N4": [8.17, 7.61, 5.54], "N5": [5.01, 1.41, 7.91], "N6": [9.99, 6.92, 7.73], "N7": [3.79, 0.19, 2.84], "N8": [1.54, 6.43, 2.78], "N9": [5.34, 2.45, 2.53], "N10": [9.63, 4.79, 9.61], "N11": [8.57, 9.39, 0.23], "N12": [2.85, 2.61, 3.83], "N13": [8.96, 4.4, 1.33], "N14": [6.06, 8.9, 1.23], "N15": [9.39, 5.34, 3.94], "N16": [0.97, 1.73, 7.36], "N17": [8.9, 1.53, 7.37], "N18": [7.3, 2.91, 9.3], "N19": [1.65, 4.62, 5.12], "N20": [2.07, 8.1, 8.61], "N21": [0.48, 9.07, 1.73], "N22": [0.34, 3.34, 2.8], "N23": [2.88, 5.61, 7.9], "N24": [4.03, 3.67, 6.18], "N25": [1.42, 6.94, 6.08], "N26": [4.28, 9.87, 5.14], "N27": [3.47, 9.45, 0.34], "N28": [5.15, 1.53, 4.97], "N29": [1.36, 10.52, 4.1], "N30": [-0.05, 8.21, 4.43], "N31": [8.09, 2.64, 3.16], "N32": [10.11, 2.69, 4.92], "N33": [9.4, 1.93, 0.3], "N34": [3.03, 3.09, 8.62], "N35": [6.72, 2.96, 6.47], "N36": [8.3, 8.12, 2.8], "N37": [1.63, 1.11, 1.49], "N38": [6.93, 7.29, 7.66], "N39": [3.98, 5.3, 3.74], "N40": [2.85, 8.22, 4.15], "N41": [4.43, 7.19, 9.51], "N42": [4.89, 9.41, 8.45], "N43": [5.58, 4.73, 8.1], "N44": [5.77, 7.71, 4.06], "N45": [2.2, 6.57, 0.4], "N46": [4.1, 1.62, 0.25], "N47": [9.72, 0.06, 5.54], "N48": [6.36, 5.55, 5.37], "N49": [7.35, 0.08, 9.34], "N50": [6.81, -0.2, 6.52], "N51": [6.74, 5.3, 2.7], "N52": [0.83, 9.57, 6.78], "N53": [9.88, 0.44, 2.74], "N54": [7.0, 0.95, 1.13], "N55": [2.98, 3.95, 1.55], "N56": [4.83, 7.48, 6.45], "N57": [7.17, 5.92, -0.07], "N58": [9.87, 6.99, 0.83], "N59": [8.34, 4.55, 7.32], "N60": [5.41, 4.22, 0.36], "N61": [8.78, 9.35, 7.65], "N62": [2.68, 0.18, 8.81], "N63": [6.59, 10.54, 3.47], "N64": [0.72, 2.88, 10.04], "Si65": [0.19, 9.79, 5.16], "Si66": [4.62, 8.1, 0.63], "Si67": [0.58, 10.62, 2.52], "Si68": [3.36, 0.32, 1.18], "Si69": [1.91, 2.86, 2.38], "Si70": [5.16, 2.37, 6.41], "Si71": [6.01, 0.01, 8.06], "Si72": [3.22, 4.07, 4.69], "Si73": [8.54, 7.73, 7.23], "Si74": [5.89, 0.03, 5.09], "Si75": [6.84, 1.52, 2.72], "Si76": [4.31, 8.19, 5.04], "Si77": [7.69, 1.59, 10.31], "Si78": [8.51, -0.06, 6.72], "Si79": [5.98, 5.63, 1.19], "Si80": [5.6, 5.83, 3.87], "Si81": [3.21, 9.35, 9.07], "Si82": [0.13, 4.29, 4.31], "Si83": [1.45, 7.29, 4.33], "Si84": [6.7, 8.83, 2.92], "Si85": [3.69, 1.57, 9.02], "Si86": [9.71, 1.98, 3.33], "Si87": [8.93, 9.93, 9.21], "Si88": [9.95, 3.58, 0.15], "Si89": [8.23, 4.39, 2.87], "Si90": [1.65, 5.39, 6.66], "Si91": [4.47, 3.08, 1.15], "Si92": [3.94, 4.32, 7.79], "Si93": [1.3, 3.11, 8.44], "Si94": [10.22, 1.64, 6.21], "Si95": [6.99, 10.07, 0.37], "Si96": [4.25, 1.71, 3.57], "Si97": [9.39, 8.5, 1.46], "Si98": [3.05, 5.73, 2.02], "Si99": [9.09, 7.19, 4.14], "Si100": [6.51, 7.19, 5.89], "Si101": [0.37, 1.46, 0.15], "Si102": [1.14, 0.17, 8.07], "Si103": [8.85, 5.76, 0.32], "Si104": [7.93, 2.86, 7.65], "Si105": [2.77, 6.66, 9.3], "Si106": [0.94, 7.31, 1.36], "Si107": [5.31, 7.75, 8.09], "Si108": [6.71, 4.64, 6.7], "Si109": [2.96, 9.94, 4.0], "Si110": [6.38, 4.36, 9.57], "Si111": [0.9, 7.96, 7.35], "Si112": [9.78, 5.19, 8.0], "Mg113": [3.17, 7.73, 2.22]}}, "gap_in_hse06_ev": 4.48, "gap_in_r2scan_ev": 3.59, "levels": [{"charges": "+2/+1", "above_valence_edge_in_hse06_ev": 2.72, "below_conduction_edge_in_hse06_ev": 1.76, "above_valence_edge_in_r2scan_ev": 1.52, "notes_on_hse06": ["Here the spin changes on the atoms beside the Mg, and hardly on the Mg itself."]}, {"charges": "+1/0", "above_valence_edge_in_hse06_ev": 1.31, "below_conduction_edge_in_hse06_ev": 3.16, "above_valence_edge_in_r2scan_ev": 1.22, "notes_on_hse06": ["Here a carrier lies mainly on the film's atoms beyond the defect's first neighbours at charge 0, in a trap that the film has anyway or that the defect made."]}, {"charges": "+2/0", "above_valence_edge_in_hse06_ev": 2.02, "below_conduction_edge_in_hse06_ev": 2.46, "above_valence_edge_in_r2scan_ev": 1.37, "notes_on_hse06": ["Here a carrier lies mainly on the film's atoms beyond the defect's first neighbours at charge 0, in a trap that the film has anyway or that the defect made."]}], "vertical_levels": [{"from_charge": "+1", "to_charge": "+2", "above_valence_edge_in_hse06_ev": 0.08, "below_conduction_edge_in_hse06_ev": 4.4}, {"from_charge": "+1", "to_charge": "0", "above_valence_edge_in_hse06_ev": 3.41, "below_conduction_edge_in_hse06_ev": 1.07}], "states_in_hse06": [{"charge": "+2", "unpaired_electrons": 0, "lowest_of_the_charges_tried_at_fermi_levels": "below 2.02 eV", "formation_energy_in_r2scan_ev": -2.72, "correction_included_in_hse06_ev": 1.09, "bonds_of_the_added_Mg": "N at 2.06, N at 2.12, N at 2.25, N at 2.26, N at 2.26 Å", "unpaired_electrons_tried_in_either_method": [0], "starts": {"HSE06": 2, "r²SCAN": 7}, "largest_force_ev_per_angstrom": 0.021, "relaxed_positions_of_atoms_that_moved_over_0.15_angstrom": {"N3": [0.15, -0.07, 9.53], "N20": [2.11, 8.22, 8.47], "N45": [1.89, 6.88, 0.12], "N58": [9.8, 6.94, 0.97], "Si81": [3.34, 9.4, 8.95], "Si98": [3.19, 5.61, 2.32], "Si106": [0.87, 7.11, 1.41], "Mg113": [1.21, 9.0, -0.25]}}, {"charge": "+1", "unpaired_electrons": 1, "carriers": "on or beside the defect", "formation_energy_in_r2scan_ev": -1.2, "correction_included_in_hse06_ev": 0.37, "bonds_of_the_added_Mg": "N at 2.07, N at 2.11, N at 2.20, N at 2.23, N at 2.27 Å", "atoms_with_most_spin": [{"atom": "Si87", "spin": 0.49, "from_the_added_atom_angstrom": 2.6, "bonds": "N at 1.68, N at 1.72, N at 1.75 Å"}, {"atom": "Mg113", "spin": 0.12}], "other_minima": [{"uncorrected_energy_over_this_in_hse06_ev": -0.47, "unpaired_electrons": 1, "carriers": "some trapped elsewhere in the film"}, {"uncorrected_energy_over_this_in_hse06_ev": -0.06, "unpaired_electrons": 1, "carriers": "some trapped elsewhere in the film"}], "unpaired_electrons_tried_in_either_method": [1], "starts": {"HSE06": 3, "r²SCAN": 19}, "largest_force_ev_per_angstrom": 0.014, "relaxed_positions_of_atoms_that_moved_over_0.15_angstrom": {"N3": [0.31, -0.04, 9.55], "N20": [2.1, 8.2, 8.49], "N45": [1.91, 6.85, 0.15], "N49": [7.09, 0.1, 9.37], "N58": [9.8, 6.92, 1.02], "N62": [2.77, 0.22, 8.69], "Si81": [3.32, 9.4, 8.91], "Si87": [9.41, 9.38, 9.32], "Si98": [3.19, 5.62, 2.31], "Si106": [0.87, 7.09, 1.43], "Mg113": [1.28, 8.96, -0.2]}}, {"charge": "0", "unpaired_electrons": 0, "carriers": "some trapped elsewhere in the film", "lowest_of_the_charges_tried_at_fermi_levels": "above 2.02 eV", "formation_energy_in_r2scan_ev": 0.01, "correction_included_in_hse06_ev": 0.08, "bonds_of_the_added_Mg": "N at 1.97, N at 2.08, N at 2.25, N at 2.25, N at 2.54 Å", "shortest_new_or_shortened_unbridged_contacts_between_the_films_cations": ["Si88–Si106 at 2.37 Å"], "trapped_pairs": [{"what": "a pair of electrons", "mainly_on": [{"atom": "Si106", "share": 0.23, "from_the_added_atom_angstrom": 2.7, "bonds": "N at 1.73, N at 1.84, N at 1.85, Si at 2.37 Å"}, {"atom": "N10", "share": 0.13, "from_the_added_atom_angstrom": 4.2, "bonds": "Si at 1.65, Si at 1.70, Si at 1.77 Å"}, {"atom": "Si88", "share": 0.13, "from_the_added_atom_angstrom": 4.8, "bonds": "N at 1.77, N at 1.83, N at 1.88, N at 1.89, Si at 2.37 Å"}]}], "other_minima": [{"uncorrected_energy_over_this_in_hse06_ev": 1.03, "unpaired_electrons": 0, "carriers": "on or beside the defect"}], "unpaired_electrons_tried_in_either_method": [0, 2], "starts": {"HSE06": 2, "r²SCAN": 30}, "largest_force_ev_per_angstrom": 0.016, "relaxed_positions_of_atoms_that_moved_over_0.15_angstrom": {"N8": [1.59, 6.22, 2.76], "N13": [8.79, 4.42, 1.33], "N21": [0.36, 9.33, 1.66], "N23": [2.95, 5.63, 7.76], "N27": [3.32, 9.42, 0.31], "N33": [9.5, 2.06, 0.39], "N45": [2.03, 6.48, 0.13], "N53": [9.78, 0.53, 2.88], "Si67": [0.46, 10.74, 2.54], "Si77": [7.81, 1.67, 10.38], "Si88": [10.22, 3.81, 0.37], "Si98": [3.2, 5.61, 2.3], "Si106": [0.75, 5.93, 1.15], "Mg113": [1.3, 8.44, 0.18]}}]}